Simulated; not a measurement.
{"formula": "Ca2Au2InGa3", "space_group": "Cm", "property": "electric field gradients and quadrupole couplings", "method": {"name": "r²SCAN", "program": "our DFT code", "known_error": "These runs use's own PAW data, which differ from the ground state's."}, "notes": ["The gradients are for atoms at rest. Vzz is the tensor's principal value of largest size. A coupling is the size of eQVzz/h, for the isotope's tabulated quadrupole moment Q (Stone, IAEA, INDC(NDS)-0833, 2021). A site's number counts its element's sites in the structure's order.", "Spin–orbit coupling is left out, which can move the gradients at and beside Au and In. In our tests it moved some heavy elements' by next to nothing, and Bi's in Bi₂Se₃ by over half."], "values": {"sites": {"Ca1": {"Vzz_1e21_V_per_m2": 1.77, "asymmetry": 0.64, "isotope": "43Ca", "quadrupole_coupling_size_MHz": 1.75, "highest_NQR_line_MHz": 0.358}, "Ca2": {"Vzz_1e21_V_per_m2": 1.96, "asymmetry": 0.57, "isotope": "43Ca", "quadrupole_coupling_size_MHz": 1.93, "highest_NQR_line_MHz": 0.4}, "Au1": {"Vzz_1e21_V_per_m2": -9.11, "asymmetry": 0.5, "Vzz_axis": "along b", "isotope": "197Au", "quadrupole_coupling_size_MHz": 120, "highest_NQR_line_MHz": 62.7}, "Au2": {"Vzz_1e21_V_per_m2": -7.74, "asymmetry": 0.7, "Vzz_axis": "along b", "isotope": "197Au", "quadrupole_coupling_size_MHz": 102, "highest_NQR_line_MHz": 55.2}, "In": {"Vzz_1e21_V_per_m2": -5.88, "asymmetry": 0.28, "isotope": "115In", "quadrupole_coupling_size_MHz": 110, "highest_NQR_line_MHz": 18.2}, "Ga1": {"Vzz_1e21_V_per_m2": 3.29, "asymmetry": 0.41, "isotope": "69Ga", "quadrupole_coupling_size_MHz": 13.6, "highest_NQR_line_MHz": 6.98}, "Ga2": {"Vzz_1e21_V_per_m2": 2.94, "asymmetry": 0.01, "isotope": "69Ga", "quadrupole_coupling_size_MHz": 12.2, "highest_NQR_line_MHz": 6.09}, "Ga3": {"Vzz_1e21_V_per_m2": -3.54, "asymmetry": 0.71, "isotope": "69Ga", "quadrupole_coupling_size_MHz": 14.7, "highest_NQR_line_MHz": 7.92}}}, "structure": {"cell": {"a": 10.442, "b": 4.509, "c": 6.995, "beta": 91.2}, "sites": [["Ca", "2a", 0, 0, 0], ["Ca", "2a", 0.1717, 0, 0.5258], ["Au", "2a", 0.2869, 0, 0.006], ["Au", "2a", 0.8776, 0, 0.5388], ["In", "2a", 0.4611, 0, 0.32], ["Ga", "2a", 0.4586, 0, 0.7173], ["Ga", "2a", 0.7075, 0, 0.8293], ["Ga", "2a", 0.7255, 0, 0.2138]], "relaxed_in": "r²SCAN", "starting_structure": "a calculated one from the Open Quantum Materials Database"}, "ground_state": {"method": "r²SCAN", "program": "our DFT code", "energy_above_hull_meV_per_atom": 16, "magnetic_order": "none"}, "repeats": [{"of": "a calculation of field gradients", "report": ["Electric field gradients at Au, by VASP in r²SCAN, for the crystal at rest. Vzz is the tensor's principal value of largest size, in 10²¹ V/m², and η its asymmetry. C_Q is the size of eQVzz/h, for ¹⁹⁷Au, which has spin 3/2 and Q = +547 mb. Every atom is held where it was in our DFT code's calculation of the field gradients.", "Au1: Vzz = −10.2 along b and η = 0.46, so ¹⁹⁷Au has C_Q = 135 MHz and its NQR line at 70.1 MHz.", "Au2: Vzz = −8.34 along b and η = 0.60, so ¹⁹⁷Au has C_Q = 110 MHz and its NQR line at 58.4 MHz.", "Of these sites Au1 counts, since its gradient is the largest.", "Vzz at other sites: Ca1 +1.71, Ca2 +1.90, In −5.47, Ga1 +3.16, Ga2 +2.77, Ga3 −3.28.", "Spin–orbit coupling is left out, which can move the gradients at and beside Au and In.", "The number of sites follows from the structure, which the repeat holds, so it isn't checked.", "In our repeats of about 150 crystals, VASP's gradients of over 10²¹ V/m² at Os to Hg differed in size from those of our DFT code by a median 19%, and were the larger four times in five."]}], "notes_on_the_results": {"notes": ["By Löwdin's projections in our DFT code, Au1's d orbitals hold 9.55 electrons, and dxy + dx²−y² − (dxz + dyz)/2 − dz² is +0.01, with z along the axis of Vzz; Au2's d orbitals hold 9.56 electrons, and dxy + dx²−y² − (dxz + dyz)/2 − dz² is 0.00, with z along the axis of Vzz. These counts move charge from anions to cations, so they compare only between sites with like neighbours, and to about 0.03 electron. A positive imbalance makes Vzz more positive, but uneven p orbitals, which aren't counted, often outweigh it.", "The gradient at Au1 and Au2 is less sure than the known error says. Those of linear gold(I) were 11 to 38% too small, and those of square-planar gold(III) up to 1.9 mm/s off, most of all where the measured one is near zero.", "At Ca1, Ca2, In, Ga1, Ga2 and Ga3, a coarser mesh of k-points may change the gradient by up to a quarter, or by 0.04 × 10²¹ V/m² where it is small."]}, "run_times": {"this_property": ["Our DFT code, r²SCAN single point with electric field gradients (8 atoms, 2,560 k-points): 60 s on 16 vCPUs (Intel Xeon).", "Our DFT code, r²SCAN single point with electric field gradients on a coarser k-mesh as a check (8 atoms, 1,296 k-points): 3.3 min on 4 vCPUs (Intel Xeon).", "Our DFT code, r²SCAN single point (8 atoms, 576 k-points): 22 s on 16 vCPUs (AMD EPYC).", "Together these used 35 vCPU-minutes."]}}